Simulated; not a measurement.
{"film": "Rh", "face": "Rh(111)", "precursor": "Rh(CH2CHCH2)(CO)2", "co_reactants": ["chd"], "abbreviations": {"chd": "1,3-cyclohexadiene, C6H8", "C6H6": "benzene, C6H6"}, "about": "A calculated cycle of thermal atomic layer deposition (ALD), in growth on one face of the film itself, so it says nothing of nucleation on another material. Its values are calculated, and use a measurement only where they say so. The precursor and the process may never have been tried, and volatility wasn't calculated. * marks an adsorbed species, (g) a gas and (s) a solid. Formulas show which atoms are joined, and no multiple bonds.", "caveat": "In rev-vdW-DF2's tests of this slab with Cl, CO and an adatom, a finer k-mesh than the energies' moved an energy of adsorption by up to 0.01 eV (0.6%), a wider cell (where the site was the same) by 0.04 eV (2.1%), and more held layers by 0.06 eV (3.0%), where the percentages are of those energies' mean size. The clean slab has no moment in rev-vdW-DF2, but r²SCAN+rVV10 has a magnetic state that is 3 meV an atom lower, which isn't used.", "series": ["Thermal ALD on Rh(111) with chd, in which the metal's precursor changes", "Thermal ALD on Rh(111) from Rh(CH2CHCH2)(CO)2, in which the co-reactant changes", "Thermal ALD from Rh(CH2CHCH2)(CO)2 and chd, in which the film or its face changes"], "conditions": "Rh(CH2CHCH2)(CO)2 at 10 Pa for 2 s, then chd at 100 Pa for 10 s, each followed by 5 s in vacuum.", "method": {"slab": "The slab was cut from the crystal at rev-vdW-DF2's lattice (a = 3.811 Å), and is 6.6 Å thick, with its lowest 50% of atoms held.", "dft": "Plane-wave PAW DFT in our DFT code. Each adsorbed fragment and each step was calculated alone on a slab about 11 to 14 Å wide. Learned potentials proposed poses and paths, and rev-vdW-DF2 gave the structures and the adsorbates' harmonic vibrations. r²SCAN+rVV10, optB88-vdW and RPBE are single points on those. optB88-vdW is close kin to rev-vdW-DF2, so their agreement shows little. RPBE has no dispersion, and can leave a molecule unbound on those structures, which acts as a false barrier to its landing, so its kinetics means little for bulky precursors.", "network": "The steps were listed by rule: the loss of each ligand, the scissions of small fragments, chosen transfers of H and of ligands, and the ways to volatile products. A step outside that list may be faster. A metal complex or silane that any of our cycles doses is taken only in the pose in which it lands, even where a step makes it on the face. Some have a form that is lower by 0.2 to about 2 eV, so such a step can be far too slow. A larger ligand breaks down only by the one or two routes that a rough search with the learned potential PET-MAD found easiest, and takes H in one order. That choice matters: for one Ru precursor, adding other cycles' carbon fragments cut the growth 7 to 600 times, and the precursor's own deposition thousands of times.", "rates": "Harmonic transition-state theory, on the adsorbates' own modes less a saddle's lowest, with those under 50 cm⁻¹ raised to that, and ideal gases with their full entropy. There's no tunnelling, and equivalent paths count once. Diffusion and a molecule's landing in its adsorbed state are assumed to have no barrier. An atom joins or leaves a solid, with no barrier, as a bare adatom. On a flat face a lone one usually lies well above the solid, so the last ligand may leave more easily at a real step or island. A metal atom can also do so with one of the face's O, as at a kink, and in a further run with one halogen. Either can give etching, which may or may not be real. Where DFT's layers of a compound film's own elements, or of Al or Zn, gather into islands, atoms also pass straight between those and the solids, which can speed etching as well as growth, though a step's values are a lone adatom's. Other atoms first have to leave theirs.", "simulation": "Our own mean-field rate equations, with 15 sites a nm² and nothing fitted to measurements, ran from the clean face for up to 100 cycles. Residues can go on building up for thousands, so even a growth that isn't marked as still changing may later fall, or stop. By-products never return, one with a metal, Si or B but no C or H leaves no faster than its vapour pressure in that functional allows (where it isn't also a reactant, and the calculated solids and 100 Pa of O2 can make it up; RPBE's is often many powers of ten above the others', and can give false etching), and the face keeps its structure. In a cycle, residues stay on top and block the face, and a solid that their chemical potentials favour is only noted. The precursor was also run by itself, on the steps that all its cycles on this face share, and once more with its metal's carbides, nitrides, oxides and phosphides free to grow and one atomic layer of the film within reach. Any carbon of its own can also become graphite, with no barrier, in a third such run, and in no other. In those three its own O, and its N except on a nitride, are crowded as its other fragments are. No other solid has a surface of its own, so the model can miss the growth of an oxide that ends a real window. The cycles ended sooner only where they repeated exactly, or were very slow to integrate. Any others are marked as still changing if their deposit varied by over 5% plus 0.005 atoms a nm² in the last 30, unless they swing. A swing's mean can depend on the time steps. Bare foreign adatoms that are under 1e-20 a site name no solid, unless the face also holds islands of them, or bare carbon chains.", "crowding": "A fragment's binding weakens as in DFT's layers of it, or of one with the same two or more atoms other than H, and steeply beyond the densest, which a small cell can make too sharp for a large ligand. Any other, and NH3, is raised by the layer's spreading pressure times its van der Waals footprint, and if it's volatile by at most its binding. Any attraction in DFT's layers is left out, unless single atoms gather into islands. A gas with a calculated vapour pressure counts as volatile above 1e-4 Pa, a sharp switch that can itself start or stop the growth. Only this cycle's own layers lend their curves, so another cycle on this face may crowd the same fragment differently. A molecule that may lie on top of the layer takes almost no room, so one that evaporates slowly can pile up past a layer. A metal complex's saddle is raised as its reactants are, and any other by the mean of its two sides. There are no hydrogen bonds between unlike species, so NH3 and H2O are hindered too much. In 5678 of our rev-vdW-DF2 calculations of a fragment or a saddle in a layer of another, made after this rule was chosen, the mean rise was 0.52 eV, and 0.80 eV by this rule, whose mean error was 0.50 eV (77% of the rises' mean size). 40% of those layers were of O, CO, Cl or F, and 75% on pure metals. A full layer can jam, since a step's products need their whole size in it, which can give a false lack of growth. Growth can be very sensitive to those sizes: making one residue 7% smaller cut one cycle's a hundredfold, and giving fragments that differ only in H their own sizes, in place of one, moved some onsets by over 200 K, in several functionals alike. The model also assumes that H crowds only H, that bare metal atoms crowd only each other, that a co-reactant's own O, N, halogen, Si, B, Al or Zn species crowd only each other (but for O beside a halide or oxide precursor), and that all the rest crowd each other. In DFT's layers those groups do crowd each other. The assumption stands in for a real layer's defects and for reactions on top of it, so the groups' amounts can add up to more than a real face holds. One further run has a single group. Where a layer was calculated in two cells, and its lone fragment binds more strongly in the wider one than in the narrower, that gain is left out, as is any smaller repulsion."}, "checks_against_measurements": ["This model missed our pass mark against published processes (70% of each outcome right, and temperatures within 50 K, better than guessing their median and 75% in order). So did an earlier version, whose cases guided its changes. It ran at its own doses, on flat faces, and is fitted to no case, but wasn't built blind to any. Growth counted, self-limited or not, at any temperature that the paper tried, unless one foreign solid stayed favoured. The figures are rev-vdW-DF2's. Its new cases are too few for a pass. Of 6 processes that grew the metal, it grew it in 3, but all of those are just old cases with one more dose. In 6 that grew an oxide or a nitride, it grew no metal, but nothing else either. For 7 precursors, its temperatures of decomposition were a mean 219 K from the published ones (42% of the absolute temperature; +162 K with its sign), or 120 K (23%; +40 K) if their carbon can become graphite, against 85 K for guessing their median. Many of the published ones are only upper bounds, and one is disputed. On the old cases, which are no test of the changes, it grew the metal in 19 of the 24 that did (RPBE in 4, and rev-vdW-DF2 in 2 if every adsorbate crowds every other), and wrongly in 3 of the 11 that didn't. It was off by 78 K (16%; +58 K) in 18 lowest reported temperatures of growth, against 47 K for guessing, and by 267 K (50%; +255 K) in 8 of decomposition, or 126 K (24%; +37 K) with graphite, against 86 K. Temperatures outside 50 to 650 °C count as those ends, and without graphite 9 of the 15 precursors didn't decompose below 650 °C. Most of the processes that grew the metal burn the ligands of Ru, Rh or Ir, and none confirms the model's growth from a chloride, or of a silicide or an aluminide.", "Against the tabulated enthalpies of 26 whole reactions of 12 precursors (halides, carbonyls and RuO₄), for each molecule of precursor, the mean absolute error was 1.57 eV (47% of the mean size) in rev-vdW-DF2, 1.59 (47%) in r²SCAN+rVV10, 1.94 (57%) in optB88-vdW and 1.76 (52%) in RPBE. Every one was too far uphill in every method, so the methods' spread doesn't show this error. VASP repeated three of them in all but RPBE, and was a further 0.05 to 0.36 eV uphill (2% to 13% of the error). In rev-vdW-DF2, 93 differences between them of over 0.3 eV (5.1 on average) were 15% off, and 95% had the right sign. So rev-vdW-DF2 missed our pass mark (0.5 eV and 15%). For 3 that burn two precursors' ligands, the mean absolute error was 5.53 eV (8.9% of the mean size) in rev-vdW-DF2, 4.46 (7.1%) in r²SCAN+rVV10, 5.67 (9.1%) in optB88-vdW and 4.88 (7.8%) in RPBE. So rev-vdW-DF2 missed our pass mark (the same).", "Against 15 barriers of small molecules on Ru, Rh, Ir and NiAl, derived from measurements (three are those of functionals that match molecular beams, one of them RPBE), the mean absolute error was 0.41 eV (46% of the mean size) in rev-vdW-DF2, 0.50 (55%) in r²SCAN+rVV10, 0.35 (39%) in optB88-vdW and 0.16 (18%) in RPBE. On average rev-vdW-DF2 put the 7 from the gas 0.56 eV (77%) too low, the 5 splittings on the surface 0.29 eV (31%) too low and the 3 recombinations 0.28 eV (22%) too high. In rev-vdW-DF2, 29 differences between them of over 0.2 eV (0.87 on average) were 58% off, and 86% had the right sign. So rev-vdW-DF2 missed our pass mark (0.2 eV and 25%, with differences under 50% off and 85% right in sign). RPBE met it. Trends between faces are barely tested. No measured case had a halogen, a precursor or a large ligand, or was on Mo or a silicide.", "Against 9 binding energies of H, O and small molecules on Ru, Rh and Ir, derived from measurements, the mean absolute error was 0.33 eV (29% of the mean size) in rev-vdW-DF2, 0.49 (43%) in r²SCAN+rVV10, 0.33 (29%) in optB88-vdW and 0.29 (25%) in RPBE. In rev-vdW-DF2, all of them were too strong. RPBE's error is mostly that of NH₃ and two alkanes, which it binds too weakly or not at all. In rev-vdW-DF2, 7 differences between them of over 0.2 eV (0.61 on average) were 25% off, and 100% had the right sign. So rev-vdW-DF2 missed our pass mark (0.2 eV and 25%, with differences under 50% off and 85% right in sign). Trends between faces are barely tested. No measured case had a halogen, a precursor or a large ligand, or was on Mo or a compound."], "this_network": {"fragments": 73, "steps": {"with a saddle": 103}, "layers": 11}, "how_steps_are_given": "Each functional's list is the reaction energy and the barrier (electronic, in eV), and log10 of the rate constant per second at 200, 300 and 400 °C. All are for the bare face, and count from reactants that lie apart, so crowding changes them. A rate is the constant times each reactant's coverage, and a landing's is for one site at its dose's pressure. The bonds and the prefactor are rev-vdW-DF2's, and the prefactor goes with the electronic barrier at 300 °C. The lists of fastest steps rank only scissions, chosen transfers and desorption, and not additions or most other reverse steps, which may be faster.", "cycle": {"simulation": "rev-vdW-DF2's at 125 °C", "outcome": "self-limited growth, with solid C favoured", "its last cycle's balance for each Rh atom, to two figures, without traces but with side reactions, which an endless supply of gas can make huge": "Rh(CH2CHCH2)(CO)2(g) + 9.7e+06 chd(g) → Rh(s) + 30 cyclo[CH2CH2CH2CH2CHCH](g) + 9.7e+06 C6H6(g) + CH3CHCH2(g) + 2 CO(g) + 9.7e+06 H2(g)", "route": "One closed route along that cycle's net flows, for one unit of Rh. Others run beside it, so its net reaction needn't be the balance.", "net": {"reaction": "Rh(CH2CHCH2)(CO)2(g) + 5/2 chd(g) → Rh(s) + 5/2 C6H6(g) + CH3CHCH2(g) + 2 CO(g) + 2 H2(g)", "electronic energy, and free energy at 200, 300 and 400 °C with each gas at 1 bar, in eV": {"rev-vdW-DF2": [0.19, -2.72, -3.22, -3.72], "r²SCAN+rVV10": [0.37, -2.53, -3.03, -3.54], "optB88-vdW": [0.06, -2.84, -3.34, -3.85], "RPBE": [0.1, -2.8, -3.3, -3.81]}, "agreement": "The functionals agree on the sign at 300 °C, where they differ by up to 0.31 eV, or 10% of its mean size.", "by_other_methods": {"about": "Enthalpy at 298 K, partly from measurement. The gases and the solid's free atoms are in each method, in Gaussians, with rev-vdW-DF2's vibrations. The atoms condense by their elements' measured enthalpies of sublimation (CRC Handbook, 2000), and a compound forms from its elements in rev-vdW-DF2. It has no spin–orbit coupling, whose lowering of a heavy atom would put deposition further downhill. No rate or simulation uses it. Against the tabulated enthalpies of 12 reductions of gaseous halides and oxides by H₂, the mean absolute error was 0.46 eV (20% of the mean size) in ωB97M-V, 0.55 (23%) in ωB97M(2) and 0.35 (15%) in CCSD(T). So ωB97M-V missed our pass mark (0.5 eV and 15%). On the 26 reactions by which the slabs' methods were checked, the mean absolute error was 0.72 eV (21% of the mean size) in ωB97M-V, 0.85 (25%) in ωB97M(2) and 0.32 (9.4%) in CCSD(T). On the 3 that burn ligands, the mean absolute error was 1.68 eV (2.7% of the mean size) in ωB97M-V, 1.68 (2.7%) in ωB97M(2) and 0.32 (2.1%) in CCSD(T) (on the 1 that gave a value). No scored case had Rh or Ir.", "enthalpy_at_25_°C_eV": {"CCSD(T)": -0.61, "ωB97M-V": -1.07, "ωB97M(2)": -0.46}}}, "doses": [{"dose": "Rh(CH2CHCH2)(CO)2", "sum": "Rh(CH2CHCH2)(CO)2(g) → Rh(s) + CCHC* + 2 CO(g) + 2 H2(g)", "steps": [{"step": "Rh(CH2CHCH2)(CO)2(g) → Rh(CH2CHCH2)(CO)2*", "rev-vdW-DF2": [-3.27, 0.0, 3.8, 3.7, 3.7], "r²SCAN+rVV10": [-3.78, 0.0, 3.8, 3.7, 3.7], "optB88-vdW": [-3.25, 0.0, 3.8, 3.7, 3.7], "RPBE": [-1.63, 0.0, 3.8, 3.7, 3.7]}, {"step": "Rh(CH2CHCH2)(CO)2* → Rh(CH2CHCH)(CO)2* + H*", "rev-vdW-DF2": [-0.18, 0.69, 6.8, 7.7, 8.4], "r²SCAN+rVV10": [-0.32, 0.57, 8.0, 8.7, 9.3], "optB88-vdW": [-0.02, 0.89, 4.6, 5.9, 6.8], "RPBE": [0.27, 1.21, 1.2, 3.1, 4.5], "bonds_at_the_saddle": "C–H 1.56 Å", "log10_prefactor": 13.8}, {"step": "Rh(CH2CHCH)(CO)2* → Rh(CO)2* + CH2CHCH*", "note": "Its top is the highest of several saddles.", "rev-vdW-DF2": [0.06, 7.0, 8.2, 9.0], "r²SCAN+rVV10": [0.01, 0.66, 6.9, 8.0, 8.8], "optB88-vdW": [0.12, 0.65, 6.9, 8.1, 8.9], "RPBE": [0.15, 0.61, 7.3, 8.4, 9.2], "bonds_at_the_saddle": "Rh–C 3.49 Å", "log10_prefactor": 13.8}, {"step": "Rh(CO)2* → Rh(CO)* + CO*", "rev-vdW-DF2": [0.16, 0.29, 10.0, 10.6, 11.0], "r²SCAN+rVV10": [0.25, 0.35, 9.4, 10.1, 10.5], "optB88-vdW": [0.13, 0.24, 10.6, 11.0, 11.4], "RPBE": [0.0, 0.12, 11.8, 12.0, 12.2], "bonds_at_the_saddle": "Rh–O 3.14 Å", "log10_prefactor": 13.1}, {"step": "CH2CHCH* → CH2CHC* + H*", "rev-vdW-DF2": [-0.22, 0.32, 10.7, 11.1, 11.4], "r²SCAN+rVV10": [-0.28, 0.3, 10.9, 11.3, 11.5], "optB88-vdW": [-0.15, 0.4, 9.9, 10.4, 10.8], "RPBE": [-0.17, 0.38, 10.1, 10.6, 11.0], "bonds_at_the_saddle": "C–H 1.57 Å", "log10_prefactor": 13.9}, {"step": "CH2CHC* → CHCHC* + H*", "rev-vdW-DF2": [0.02, 0.55, 8.4, 9.2, 9.8], "r²SCAN+rVV10": [-0.09, 0.49, 9.1, 9.8, 10.3], "optB88-vdW": [0.13, 0.66, 7.2, 8.2, 9.0], "RPBE": [0.15, 0.68, 7.0, 8.1, 8.9], "bonds_at_the_saddle": "C–H 1.58 Å", "log10_prefactor": 14.1}, {"step": "CHCHC* → CCHC* + H*", "rev-vdW-DF2": [0.23, 0.75, 6.4, 7.6, 8.4], "r²SCAN+rVV10": [0.19, 0.75, 6.4, 7.6, 8.4], "optB88-vdW": [0.32, 0.84, 5.5, 6.8, 7.8], "RPBE": [0.29, 0.81, 5.8, 7.1, 8.0], "bonds_at_the_saddle": "C–H 1.63 Å", "log10_prefactor": 14.2}, {"step": "Rh(CO)* → Rh* + CO*", "rev-vdW-DF2": [0.14, 0.35, 9.2, 9.9, 10.3], "r²SCAN+rVV10": [0.17, 0.31, 9.6, 10.2, 10.6], "optB88-vdW": [0.18, 0.34, 9.3, 9.9, 10.4], "RPBE": [0.25, 0.42, 8.5, 9.3, 9.8], "bonds_at_the_saddle": "Rh–C 2.54 Å", "log10_prefactor": 12.9}, {"step": "CO* → CO(g)", "times": "2", "rev-vdW-DF2": [2.1, 2.1, -5.7, -1.9, 0.7], "r²SCAN+rVV10": [2.3, 2.3, -7.8, -3.7, -0.8], "optB88-vdW": [2.0, 2.0, -4.6, -1.0, 1.5], "RPBE": [1.58, 1.58, -0.2, 2.7, 4.6], "log10_prefactor": 16.6}, {"step": "2 H* → H2*, with no saddle by assumption", "times": "2", "note": "Many starts of H2* fell apart as they relaxed on the learned potential PET-MAD, so the simulation lets it split and rejoin with no saddle, beside any path that has one. DFT didn't test that.", "reaction_energy_eV": {"rev-vdW-DF2": 0.57, "r²SCAN+rVV10": 0.62, "optB88-vdW": 0.53, "RPBE": 0.53}}, {"step": "H2* → H2(g)", "times": "2", "rev-vdW-DF2": [0.47, 0.47, 9.4, 10.2, 10.7], "r²SCAN+rVV10": [0.65, 0.65, 7.4, 8.6, 9.3], "optB88-vdW": [0.39, 0.39, 10.3, 10.9, 11.3], "RPBE": [0.22, 0.22, 12.0, 12.3, 12.6], "log10_prefactor": 14.3}, {"step": "Rh* → Rh(s)", "reaction_energy_eV": {"rev-vdW-DF2": -1.55, "r²SCAN+rVV10": -1.62, "optB88-vdW": -1.47, "RPBE": -1.36}}]}, {"dose": "chd", "sum": "5/2 chd(g) + CCHC* → 5/2 C6H6(g) + CH3CHCH2(g)", "steps": [{"step": "chd(g) → chd*", "times": "5/2", "rev-vdW-DF2": [-2.4, 0.0, 5.0, 4.9, 4.9], "r²SCAN+rVV10": [-2.81, 0.0, 5.0, 4.9, 4.9], "optB88-vdW": [-2.3, 0.0, 5.0, 4.9, 4.9], "RPBE": [-0.7, 0.0, 5.0, 4.9, 4.9]}, {"step": "chd* → cyclo[CH2CHCHCHCHCH]* + H*", "times": "5/2", "rev-vdW-DF2": [-0.62, 0.29, 10.2, 10.7, 11.1], "r²SCAN+rVV10": [-0.73, 0.28, 10.3, 10.8, 11.1], "optB88-vdW": [-0.52, 0.32, 9.9, 10.4, 10.8], "RPBE": [-0.45, 0.31, 10.0, 10.5, 10.9], "bonds_at_the_saddle": "C–H 1.14 Å", "log10_prefactor": 13.3}, {"step": "cyclo[CH2CHCHCHCHCH]* → C6H6* + H*", "times": "5/2", "rev-vdW-DF2": [-0.6, 0.34, 10.4, 10.8, 11.2], "r²SCAN+rVV10": [-0.66, 0.33, 10.4, 10.9, 11.2], "optB88-vdW": [-0.53, 0.43, 9.5, 10.1, 10.5], "RPBE": [-0.47, 0.44, 9.3, 10.0, 10.4], "bonds_at_the_saddle": "C–H 1.51 Å", "log10_prefactor": 13.8}, {"step": "C6H6* → C6H6(g)", "times": "5/2", "rev-vdW-DF2": [2.39, 2.39, -7.8, -3.4, -0.4], "r²SCAN+rVV10": [2.81, 2.81, -12.3, -7.1, -3.5], "optB88-vdW": [2.21, 2.21, -5.9, -1.8, 1.0], "RPBE": [0.61, 0.61, 11.1, 12.2, 13.0], "log10_prefactor": 17.6}, {"step": "CCHC* + H* → CHCHC*", "rev-vdW-DF2": [-0.23, 0.52, 7.6, 8.6, 9.3], "r²SCAN+rVV10": [-0.19, 0.57, 7.2, 8.2, 9.0], "optB88-vdW": [-0.32, 0.52, 7.6, 8.6, 9.3], "RPBE": [-0.29, 0.52, 7.6, 8.6, 9.3], "bonds_at_the_saddle": "C–H 1.63 Å", "log10_prefactor": 13.2}, {"step": "CHCHC* + H* → CH2CHC*", "rev-vdW-DF2": [-0.02, 0.53, 7.3, 8.4, 9.1], "r²SCAN+rVV10": [0.09, 0.58, 6.8, 8.0, 8.8], "optB88-vdW": [-0.13, 0.54, 7.3, 8.3, 9.1], "RPBE": [-0.15, 0.53, 7.4, 8.4, 9.1], "bonds_at_the_saddle": "C–H 1.58 Å", "log10_prefactor": 13.1}, {"step": "CH2CHC* + H* → CH2CHCH*", "rev-vdW-DF2": [0.22, 0.54, 7.4, 8.4, 9.2], "r²SCAN+rVV10": [0.28, 0.59, 7.0, 8.1, 8.9], "optB88-vdW": [0.15, 0.55, 7.4, 8.4, 9.2], "RPBE": [0.17, 0.55, 7.4, 8.4, 9.2], "bonds_at_the_saddle": "C–H 1.57 Å", "log10_prefactor": 13.2}, {"step": "CH2CHCH* + H* → CH2CHCH2*", "rev-vdW-DF2": [-0.06, 0.48, 7.8, 8.8, 9.4], "r²SCAN+rVV10": [0.0, 0.51, 7.5, 8.5, 9.2], "optB88-vdW": [-0.17, 0.48, 7.8, 8.7, 9.4], "RPBE": [-0.19, 0.49, 7.7, 8.6, 9.3], "bonds_at_the_saddle": "C–H 1.60 Å", "log10_prefactor": 13.0}, {"step": "CH2CHCH2* + H* → CH3CHCH2*", "rev-vdW-DF2": [0.39, 0.74, 5.0, 6.4, 7.4], "r²SCAN+rVV10": [0.47, 0.8, 4.3, 5.8, 6.9], "optB88-vdW": [0.31, 0.75, 4.8, 6.3, 7.3], "RPBE": [0.19, 0.69, 5.4, 6.8, 7.7], "bonds_at_the_saddle": "C–H 1.34 Å", "log10_prefactor": 12.9}, {"step": "CH3CHCH2* → CH3CHCH2(g)", "rev-vdW-DF2": [1.27, 1.27, 4.0, 6.2, 7.7], "r²SCAN+rVV10": [1.54, 1.54, 1.1, 3.8, 5.7], "optB88-vdW": [1.26, 1.26, 4.1, 6.3, 7.8], "RPBE": [0.29, 0.29, 13.0, 13.1, 13.1], "log10_prefactor": 17.4}]}]}, "competing_reactions": {"fastest_steps_of_each_reactant_and_ligand": {"Rh(CH2CHCH2)(CO)2*": [{"step": "Rh(CH2CHCH2)(CO)2* → Rh(CH2CHCH2)(CO)* + CO*", "rev-vdW-DF2": [-0.11, 0.25, 10.7, 11.1, 11.5], "r²SCAN+rVV10": [-0.1, 0.24, 10.8, 11.3, 11.6], "optB88-vdW": [-0.07, 0.26, 10.6, 11.1, 11.4], "RPBE": [-0.14, 0.22, 11.1, 11.5, 11.7], "bonds_at_the_saddle": "Rh–C 2.76 Å", "log10_prefactor": 13.4}, {"step": "Rh(CH2CHCH2)(CO)2* → Rh(CO)2* + CH2CHCH2*", "note": "Its top is the highest of several saddles.", "rev-vdW-DF2": [-0.18, 0.53, 7.6, 8.4, 9.0], "r²SCAN+rVV10": [-0.3, 0.5, 7.9, 8.7, 9.2], "optB88-vdW": [-0.08, 0.61, 6.8, 7.8, 8.4], "RPBE": [0.23, 0.93, 3.4, 4.9, 6.0], "bonds_at_the_saddle": "Rh–C 2.20 Å", "log10_prefactor": 13.1}, {"step": "Rh(CH2CHCH2)(CO)2* → Rh(CH2CHCH)(CO)2* + H*", "values": "as above"}, {"step": "Rh(CH2CHCH2)(CO)2* → Rh(CH2CHCH2)(CO)2(g)", "rev-vdW-DF2": [3.27, 3.27, -15.7, -9.8, -5.7], "r²SCAN+rVV10": [3.78, 3.78, -21.2, -14.3, -9.5], "optB88-vdW": [3.25, 3.25, -15.5, -9.7, -5.5], "RPBE": [1.63, 1.63, 1.7, 4.6, 6.6], "log10_prefactor": 18.9}], "chd*": [{"step": "chd* → cyclo[CH2CHCHCHCHCH]* + H*", "values": "as above"}, {"step": "chd* → chd(g)", "rev-vdW-DF2": [2.4, 2.4, -7.2, -2.7, 0.4], "r²SCAN+rVV10": [2.81, 2.81, -11.5, -6.3, -2.7], "optB88-vdW": [2.3, 2.3, -6.1, -1.9, 1.1], "RPBE": [0.7, 0.7, 11.0, 12.2, 13.1], "log10_prefactor": 18.4}], "CH2CHCH2*": [{"step": "CH2CHCH2* → CH2CHCH* + H*", "rev-vdW-DF2": [0.06, 0.53, 8.2, 9.0, 9.5], "r²SCAN+rVV10": [0.0, 0.5, 8.6, 9.3, 9.8], "optB88-vdW": [0.17, 0.66, 6.9, 7.9, 8.6], "RPBE": [0.19, 0.68, 6.7, 7.7, 8.4], "bonds_at_the_saddle": "C–H 1.60 Å", "log10_prefactor": 13.7}], "CO*": [{"step": "CO* → CO(g)", "values": "as above"}, {"step": "CO* → C* + O*", "rev-vdW-DF2": [0.96, 2.8, -16.9, -11.8, -8.2], "r²SCAN+rVV10": [0.79, 2.83, -17.2, -12.1, -8.4], "optB88-vdW": [1.0, 2.84, -17.4, -12.2, -8.5], "RPBE": [1.24, 3.04, -19.5, -13.9, -10.0], "bonds_at_the_saddle": "C–O 1.86 Å", "log10_prefactor": 12.8}]}, "the_precursor_alone": {"about": "One dose and purge of the precursor on the clean face at 400 °C, in rev-vdW-DF2's simulation.", "gases_given_off_less_taken_up_per_nm2": {"CO(g)": 610, "C2H2(g)": 450, "H2(g)": 310, "Rh(CH2CHCH2)(CO)2(g)": -300, "CH3CHCH2(g)": 0.23}, "left_on_each_nm2": {"CCHC*": 3.6, "C2*": 0.52, "C*": 0.12}, "one_of_its_routes": "Rh(CH2CHCH2)(CO)2(g) → Rh(s) + 3/2 C2H2(g) + 2 CO(g) + H2(g)", "steps": [{"step": "Rh(CH2CHCH2)(CO)2(g) → Rh(CH2CHCH2)(CO)2*", "values": "as above"}, {"step": "Rh(CH2CHCH2)(CO)2* → Rh(CH2CHCH2)(CO)* + CO*", "values": "as above"}, {"step": "Rh(CH2CHCH2)(CO)* → Rh(CH2CHCH2)* + CO*", "rev-vdW-DF2": [0.08, 0.19, 10.6, 11.0, 11.2], "r²SCAN+rVV10": [0.12, 0.2, 10.5, 10.9, 11.1], "optB88-vdW": [0.13, 0.2, 10.5, 10.9, 11.1], "RPBE": [0.06, 0.21, 10.4, 10.8, 11.1], "bonds_at_the_saddle": "Rh–O 3.15 Å", "log10_prefactor": 12.6}, {"step": "Rh(CH2CHCH2)* → Rh* + CH2CHCH2*", "rev-vdW-DF2": [0.16, 0.38, 8.5, 9.1, 9.5], "r²SCAN+rVV10": [0.1, 0.34, 9.0, 9.5, 9.8], "optB88-vdW": [0.17, 0.41, 8.1, 8.8, 9.2], "RPBE": [0.56, 0.82, 3.8, 5.2, 6.2], "bonds_at_the_saddle": "Rh–C 2.18 Å", "log10_prefactor": 12.4}, {"step": "CH2CHCH2* → CH2CHCH* + H*", "values": "as above"}, {"step": "CH2CHCH* → CH2CHC* + H*", "values": "as above"}, {"step": "CH2CHC* → CHCHC* + H*", "values": "as above"}, {"step": "CHCHC* → CCHC* + H*", "values": "as above"}, {"step": "CCHC* → CHC* + C*", "rev-vdW-DF2": [-0.02, 1.13, 2.1, 4.2, 5.6], "r²SCAN+rVV10": [-0.18, 1.13, 2.2, 4.2, 5.6], "optB88-vdW": [0.04, 1.13, 2.2, 4.2, 5.6], "RPBE": [0.07, 1.18, 1.6, 3.7, 5.2], "bonds_at_the_saddle": "C–C 2.15 Å", "log10_prefactor": 14.1}, {"step": "CHC* + H* → C2H2*", "rev-vdW-DF2": [-0.27, 0.7, 6.0, 7.3, 8.3], "r²SCAN+rVV10": [-0.17, 0.75, 5.4, 6.8, 7.8], "optB88-vdW": [-0.4, 0.7, 6.0, 7.3, 8.3], "RPBE": [-0.39, 0.7, 6.0, 7.3, 8.2], "bonds_at_the_saddle": "C–H 1.61 Å", "log10_prefactor": 13.5}, {"step": "CO* → CO(g)", "times": "2", "values": "as above"}, {"step": "C* + H* → CH*", "rev-vdW-DF2": [-0.28, 0.74, 5.5, 6.9, 7.8], "r²SCAN+rVV10": [-0.17, 0.82, 4.7, 6.2, 7.3], "optB88-vdW": [-0.35, 0.74, 5.5, 6.9, 7.9], "RPBE": [-0.37, 0.73, 5.6, 7.0, 8.0], "bonds_at_the_saddle": "C–H 1.61 Å", "log10_prefactor": 13.4}, {"step": "2 CH* → C2H2*", "times": "1/2", "rev-vdW-DF2": [0.46, 1.14, 0.6, 2.8, 4.3], "r²SCAN+rVV10": [0.57, 1.21, -0.1, 2.1, 3.7], "optB88-vdW": [0.4, 1.13, 0.7, 2.9, 4.4], "RPBE": [0.4, 1.13, 0.8, 2.9, 4.4], "bonds_at_the_saddle": "C–C 2.31 Å", "log10_prefactor": 12.8}, {"step": "C2H2* → C2H2(g)", "times": "3/2", "rev-vdW-DF2": [2.86, 2.86, -13.0, -7.8, -4.2], "r²SCAN+rVV10": [3.15, 3.15, -16.1, -10.4, -6.4], "optB88-vdW": [2.71, 2.71, -11.5, -6.6, -3.1], "RPBE": [2.1, 2.1, -5.0, -1.2, 1.5], "log10_prefactor": 17.3}, {"step": "2 H* → H2*, with no saddle by assumption", "values": "as above"}, {"step": "H2* → H2(g)", "values": "as above"}, {"step": "Rh* → Rh(s)", "values": "as above"}]}, "by_thermodynamics": {"about": "Each reactant's most favourable overall reaction by itself or with the film, whatever its rate, among the calculated solids and this network's gases, by rev-vdW-DF2's free energy at 300 °C.", "Rh(CH2CHCH2)(CO)2": {"reaction": "Rh(CH2CHCH2)(CO)2(g) → Rh(s) + 11/4 C(s) + CO2(g) + 5/4 CH4(g)", "electronic energy, and free energy at 200, 300 and 400 °C with each gas at 1 bar, in eV": {"rev-vdW-DF2": [-2.98, -3.39, -3.47, -3.55], "r²SCAN+rVV10": [-3.1, -3.51, -3.59, -3.67], "optB88-vdW": [-2.92, -3.33, -3.41, -3.49], "RPBE": [-2.18, -2.58, -2.67, -2.74]}, "agreement": "The functionals agree on the sign at 300 °C, where they differ by up to 0.92 eV, or 28% of its mean size."}, "chd": {"reaction": "chd(g) → 4 C(s) + 2 CH4(g)", "electronic energy, and free energy at 200, 300 and 400 °C with each gas at 1 bar, in eV": {"rev-vdW-DF2": [-2.61, -3.19, -3.29, -3.38], "r²SCAN+rVV10": [-2.76, -3.33, -3.44, -3.53], "optB88-vdW": [-2.65, -3.22, -3.32, -3.42], "RPBE": [-2.14, -2.71, -2.81, -2.91]}, "agreement": "The functionals agree on the sign at 300 °C, where they differ by up to 0.63 eV, or 20% of its mean size."}}, "decomposition_in_the_gas": {"method": "Single points in Gaussian bases in our DFT code, on PBE0-D3(BJ) structures, for the single steps that a search with the learned potential OrbMol-v2 found likeliest. Saddles have transition-state theory's rates, and bonds that break without one a ceiling, from rejoining at every collision. The rates are for 10 Pa of the vapour in 100 Pa of N2, and are forward ones alone, so less is lost where the products rejoin. Surfaces, chains and routes of several steps aren't counted, and can be far faster. Against 5 measured rates of silanes' and aluminium alkyls' eliminations at high pressure, the rates were off by a mean factor of 18.1 in ωB97M-V, 19.8 in PBE0-D3(BJ) and 86.0 in r²SCAN-D4. As free-energy barriers, in ωB97M-V, 8 differences between them of over 0.2 eV (0.68 on average) were 29% off, and 100% had the right sign. So ωB97M-V missed our pass mark (tenfold, with differences under 50% off and 85% right in sign). No transition metal's rate was checked, nor the slowing at low pressure. These rates aren't in the simulation.", "Rh(CH2CHCH2)(CO)2": {"fastest_at_400_°C": "Rh(CH2CHCH2)(CO)2 → Rh(CH2CHCH2)(CO) + CO", "log10 of a ceiling on the calculated channels' forward rate per second at 200, 300 and 400 °C": {"ωB97M-V": [-1.3, 1.8, 3.7], "PBE0-D3(BJ)": [-3.8, 0.0, 2.5], "r²SCAN-D4": [-5.3, -1.3, 1.5], "ωB97M(2)": [-3.3, 0.4, 2.8], "CCSD(T)": [-2.2, 1.2, 3.3]}}, "chd": {"fastest_at_400_°C": "chd → cyclo[CH2CHCHCHCHCH] + H", "doubts": ["A molecule with a ring or a multiple bond often falls apart fastest by a shift of hydrogen, a retro-ene step or its ring's opening, which the total lacks."], "log10 of a ceiling on the calculated channels' forward rate per second at 200, 300 and 400 °C": {"ωB97M-V": [-17.9, -11.9, -7.6], "PBE0-D3(BJ)": [-15.8, -10.2, -6.2], "r²SCAN-D4": [-14.8, -9.3, -5.4], "ωB97M(2)": [-18.4, -12.3, -7.9], "CCSD(T)": [-18.5, -12.3, -8.0]}}}}, "simulated_growth": {"about": "Simulated every 25 °C. Growth is the metal's atoms a nm² in the last cycle, and counts from 0.15. It's unlimited, as in chemical vapour deposition, if it's over 30 or if a dose of the precursor by itself still deposits over a quarter as much after 200 to 1,900 s of it, on the shared steps, which lack any traps or routes that this cycle's add. That deposit may then still be changing, by tenfold or more. What one reactant deposits otherwise is named at about that share, and etching is a net loss of the metal. Such rates assume an endless supply of gas. Self-limited growth needn't be saturated, since the cycle may clear the residues that stop a reactant by itself. A window is where growth is self-limited, the metal's share of the deposit is within 9 at.% of the film's, the precursor doesn't go on depositing with its residues, and no foreign solid is named. One is named only if it's favoured at the end of every dose (in unlimited growth, of the precursor's), among the elements and the incomplete set of compounds, nearly all binary, that were calculated. The face also has to hold over one atom a nm² of each of its foreign elements, even if only in whole ligands, so a solid may be favoured within a window too. Of several, the one that gains most for each of its atoms is named, though another may be more stable. All four functionals put every checked deposition from a halide, a carbonyl or RuO4 too far uphill, by about half of its enthalpy's mean size, so a lack of growth, or etching, may be false even where they agree.", "doubt": "The precursor's carbon has no sink in the model's main runs, so any that stays shuts the face, and limits the growth by assumption. A lack of deposition by the precursor alone, or a window's upper end, is therefore no sign that it's stable. In the other limit, if its carbon can also become graphite with no barrier, which may be too easy, the precursor alone first goes on depositing at 200 °C in rev-vdW-DF2. Only bare C atoms and chains become graphite, so any other fragments can jam the face, and delay that by over 100 K. At 200 °C in rev-vdW-DF2 the cycles don't settle, but swing, and their mean is given. Such swings need the model's uniform layer, and may not be real.", "rev-vdW-DF2": {"outcomes": {"50 to 75 °C": "no growth of Rh, with solid C favoured", "100 to 125 °C": "self-limited growth, with solid C favoured", "150 to 550 °C": "no growth of Rh, with solid C favoured", "575 to 650 °C": "unlimited growth, with solid C favoured"}, "°C": [100, 150, 200, 250, 300, 350, 400], "Rh in a cycle": [0.36, 0, 0.028, 0, 0, 0, 0], "Rh from the precursor alone, with no sink for its carbon": [0, 0, 0.053, 1.2, 13, 77, 300], "Rh from the precursor alone, if its residues can form solids, and its carbon graphite, with no barrier": [0, 0, 4.1, 6.1, 40, 430, 3400], "where_the_layer_swings_from_cycle_to_cycle_so_that_the_last_ones'_mean_is_given": "200 °C", "C left in broken ligands by its first dose": [7.2, 12, 12, 12, 12, 12, 12], "at_75_°C_where_the_cycles_give_no_growth": {"left_on_each_nm2": {"CO*": 12, "H*": 0.99}, "most_limiting_step": "CO* → CO(g), in the dose and purge of Rh(CH2CHCH2)(CO)2. Its barrier on the bare face is 2.10 eV. Made ten times faster both ways, it raises the growth a few cycles later from 0.043 to 0.26, the most of 15 tried that pile up no residue. Over the last 20 of 200 more cycles the mean growth is 0.26 with that haste, and 0.043 without."}}, "r²SCAN+rVV10": {"outcomes": {"50 to 100 °C": "no growth of Rh", "125 °C": "self-limited growth", "150 °C": "self-limited growth, with solid C favoured", "175 to 575 °C": "no growth of Rh, with solid C favoured", "600 to 650 °C": "unlimited growth, with solid C favoured"}, "°C": [100, 150, 200, 250, 300, 350, 400], "Rh in a cycle": [0.047, 0.79, 0, 0, 0, 0, 0], "Rh from the precursor alone, with no sink for its carbon": [0.009, 0, 0.043, 0.53, 6.2, 46, 220], "Rh from the precursor alone, if its residues can form solids, and its carbon graphite, with no barrier": [0.009, 0, 0.085, 5.0, 18, 170, 1400], "still_changing_in_the_last_cycle": "150 °C", "earlier_cycles_that_did_grow_where_the_last_doesn't,_if_ten_or_more": {"50 °C": 13, "175 °C": 59}, "C left in broken ligands by its first dose": [7.1, 7.9, 12, 12, 12, 12, 12], "at_100_°C_where_the_cycles_give_no_growth": {"left_on_each_nm2": {"CO*": 12, "H*": 7.6}, "most_limiting_step": "CO* → CO(g), in the dose and purge of Rh(CH2CHCH2)(CO)2. Its barrier on the bare face is 2.30 eV. Made ten times faster both ways, it raises the growth a few cycles later from 0.047 to 0.26, the most of 15 tried that pile up no residue. Over the last 20 of 200 more cycles the mean growth is 0.26 with that haste, and 0.047 without."}}, "optB88-vdW": {"outcomes": {"50 °C": "no growth of Rh, with solid C favoured", "75 °C": "self-limited growth", "100 to 125 °C": "self-limited growth, with solid C favoured", "150 to 550 °C": "no growth of Rh, with solid C favoured", "575 to 650 °C": "unlimited growth, with solid C favoured"}, "°C": [100, 150, 200, 250, 300, 350, 400], "Rh in a cycle": [0.94, 0, 0, 0, 0, 0, 0], "Rh from the precursor alone, with no sink for its carbon": [0, 0.0088, 0.18, 4.6, 69, 610, 3100], "Rh from the precursor alone, if its residues can form solids, and its carbon graphite, with no barrier": [0, 0.0099, 4.2, 9.3, 90, 940, 6900], "still_changing_in_the_last_cycle": "125 °C", "earlier_cycles_that_did_grow_where_the_last_doesn't,_if_ten_or_more": {"225 °C": 16}, "where_the_layer_swings_from_cycle_to_cycle_so_that_the_last_ones'_mean_is_given": "550 to 575 °C", "C left in broken ligands by its first dose": [7.5, 12, 12, 12, 12, 12, 12], "at_50_°C_where_the_cycles_give_no_growth": {"left_on_each_nm2": {"CO*": 12, "H*": 0.26}, "most_limiting_step": "CO* → CO(g), in the dose and purge of Rh(CH2CHCH2)(CO)2. Its barrier on the bare face is 2.00 eV. Made ten times faster both ways, it raises the growth a few cycles later from 0.027 to 0.15, the most of 16 tried that pile up no residue. Over the last 20 of 200 more cycles the mean growth is 0.16 with that haste, and 0.027 without."}}, "RPBE": {"outcomes": {"50 to 500 °C": "no growth of Rh, with solid C favoured", "525 to 650 °C": "unlimited growth, with solid C favoured"}, "°C": [100, 150, 200, 250, 300, 350, 400], "Rh in a cycle": [0, 0, 0, 0, 0, 0, 0], "Rh from the precursor alone, with no sink for its carbon": [0, 0.015, 0.54, 9.2, 64, 180, 360], "Rh from the precursor alone, if its residues can form solids, and its carbon graphite, with no barrier": [0, 0.043, 4.3, 22, 390, 9000, 140000], "still_changing_in_the_last_cycle": "150 °C", "where_the_layer_swings_from_cycle_to_cycle_so_that_the_last_ones'_mean_is_given": "450 to 525 °C", "C left in broken ligands by its first dose": [8.1, 10, 10, 9.8, 8.8, 7.5, 6.5], "at_400_°C_where_the_cycles_give_no_growth": {"left_on_each_nm2": {"CCHCHC*": 3.6, "CCHCHCCHC*": 0.46, "CHCCHCHC*": 0.14, "C2*": 0.06}}}, "rev-vdW-DF2, if every adsorbate crowds every other": {"50 to 75 °C": "no growth of Rh, with solid C favoured", "100 to 125 °C": "self-limited growth, with solid C favoured", "150 to 575 °C": "no growth of Rh, with solid C favoured", "600 to 650 °C": "unlimited growth, with solid C favoured"}}, "one_simulated_cycle": {"about": "Cycle 100 of rev-vdW-DF2's simulation at 125 °C, on each nm². Only the largest amounts are given.", "doses": [{"dose": "Rh(CH2CHCH2)(CO)2", "gases_given_off_less_taken_up": {"H2(g)": 3.0, "CO(g)": 2.9, "Rh(CH2CHCH2)(CO)2(g)": -1.5, "C6H6(g)": 0.73}, "left_after_its_purge": {"CO*": 3.2, "CCHC*": 1.4, "CCHCHCCHC*": 0.76, "CCHCHC*": 0.46, "CHCHC*": 0.1}}, {"dose": "chd", "gases_given_off_less_taken_up": {"chd(g)": -15000000, "C6H6(g)": 15000000, "H2(g)": 15000000, "cyclo[CH2CH2CH2CH2CHCH](g)": 46, "CH3CHCH2(g)": 1.5, "CO(g)": 0.12, "CH4(g)": 0.0052}, "left_after_its_purge": {"CO*": 3.1, "CCHCHCCHC*": 0.76, "C6H6*": 0.73, "CCHCHC*": 0.47, "H*": 0.12}}], "atoms_still_piling_up_in_each_cycle": {"C": 0.0054}}, "simulated_window_up_to_400_°C": {"rev-vdW-DF2": "none", "r²SCAN+rVV10": "125 °C", "optB88-vdW": "75 °C", "RPBE": "none", "agreement": "The functionals disagree on whether there is one.", "rev-vdW-DF2, if every adsorbate crowds every other": "none", "what the precursor's own deposition leaves of each window if its carbon can also become graphite with no barrier": {"r²SCAN+rVV10": "125 °C", "optB88-vdW": "75 °C"}, "self-limited growth, without the window's other conditions": {"rev-vdW-DF2": "100 to 125 °C", "r²SCAN+rVV10": "125 to 150 °C", "optB88-vdW": "75 to 125 °C", "RPBE": "none"}}}